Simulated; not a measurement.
{"formula": "Ag3CuRh2O6", "space_group": "C2/m", "property": "Bader charges", "method": {"name": "r²SCAN+U (U = 3 eV on Cu), with Bader's analysis of the density", "program": "our DFT code", "known_error": "In our tests on over 100 crystals, our DFT code's and VASP's mean charges of an element differed by 0.01 e in the median, and by about 0.3 e at most, in perchlorates, where our DFT code's match a calculation with all the electrons."}, "notes": ["A Bader charge is not an oxidation state: in a salt it's usually smaller, and in an alloy it also counts how the atoms share the space.", "Our own script averages the atoms' charges, and gives any maximum of the density on a bond between two like atoms of a non-metal or metalloid to those atoms.", "Electrons between the atoms, as in an electride, count as an atom's unless the density has a maximum there.", "The remaining notes are on the crystal's structure and ground state.", "r²SCAN+U can choose the wrong magnetic order, or give one to a crystal that really has none."], "caution": "The crystal's structure or ground state is in some doubt; see the notes after the results.", "values": {"mean_charges_e": {"Ag": 0.52, "Cu": 1.31, "Rh": 1.45, "O": -0.96}, "mean_basin_volumes_Å3": {"Ag": 18.5, "Cu": 8.3, "Rh": 11.4, "O": 10.4}}, "structure": {"cell": {"a": 5.247, "b": 9.161, "c": 6.47, "beta": 106.3}, "sites": [["Ag", "2a", 0, 0, 0], ["Ag", "4g", 0, 0.3308, 0], ["Cu", "2d", 0, 0.5, 0.5], ["Rh", "4h", 0, 0.1665, 0.5], ["O", "4i", 0.1145, 0, 0.3382], ["O", "8j", 0.1117, 0.3315, 0.3357]], "relaxed_in": "r²SCAN+U (U = 3 eV on Cu)", "starting_structure": "a calculated one, made by putting other elements into a structure from the Materials Project or the Crystallography Open Database and relaxing it with the learned potential PET-OMat"}, "ground_state": {"method": "r²SCAN+U", "program": "our DFT code", "energy_above_hull_meV_per_atom": 0, "magnetic_order": "ferromagnetic"}, "notes_on_the_results": {"notes": ["The remaining notes are on the crystal's structure and ground state.", "The crystal comes out as a metal with its U, which suits insulators: a U favours moments, and an order of charges or orbitals that would open a gap can be missed."]}, "run_times": {"this_property": ["Our DFT code, r²SCAN+U single point with Bader charges (12 atoms, 768 k-points, spin-polarised): 62 s on 16 vCPUs (AMD EPYC)."]}}